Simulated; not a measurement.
{"formula": "RbBi(SeO4)2", "space_group": "R-3", "property": "electric field gradients and quadrupole couplings", "method": {"name": "r²SCAN", "program": "dft", "known_error": "In our tests on 74 crystals, 83 quadrupole couplings of various elements lay typically 10% from the measured ones, and within 25% four times in five, though small ones can be far off."}, "notes": ["The gradients are for atoms at rest. Vzz is the tensor's principal value of largest size. A coupling is the size of eQVzz/h, for the isotope's tabulated quadrupole moment Q (Stone, IAEA, INDC(NDS)-0833, 2021, and for Bi arXiv:2503.19488). A site's number counts its element's sites in the structure's order. The gradients are calculated with harder PAW data than usual, which can change the gradients at elements other than Bi by about a tenth.", "Spin–orbit coupling is left out, which can move the gradients at and beside Bi. In our tests it moved some heavy elements' by next to nothing, and Bi's in Bi₂Se₃ by over half.", "The remaining notes are on the crystal's structure and ground state.", "With spin–orbit coupling a gap in r²SCAN is usually too narrow, so it needn't be nearer the real one than the gap without."], "structure": {"cell": {"a": 5.299, "c": 24.871}, "sites": [["Rb", "3a", 0, 0, 0], ["Bi", "3b", 0, 0, 0.5], ["Se", "6c", 0, 0, 0.2464], ["O", "6c", 0, 0, 0.3114], ["O", "18f", -0.0042, 0.2918, 0.2231]], "relaxed_in": "r²SCAN", "starting_structure": "a calculated one from the Alexandria database"}, "values": {"sites": {"Rb": {"Vzz_1e21_V_per_m2": 3.15, "asymmetry": 0.0, "isotope": "87Rb", "quadrupole_coupling_size_MHz": 10.2, "highest_NQR_line_MHz": 5.08}, "Bi": {"Vzz_1e21_V_per_m2": -3.3, "asymmetry": 0.0, "Vzz_axis": "along c", "isotope": "209Bi", "quadrupole_coupling_size_MHz": 33.7, "highest_NQR_line_MHz": 5.62}, "Se": {"Vzz_1e21_V_per_m2": -6.8, "asymmetry": 0.0}, "O1": {"Vzz_1e21_V_per_m2": 17.8, "asymmetry": 0.0, "isotope": "17O", "quadrupole_coupling_size_MHz": 11.0, "highest_NQR_line_MHz": 3.3}, "O2": {"Vzz_1e21_V_per_m2": 16.8, "asymmetry": 0.23, "isotope": "17O", "quadrupole_coupling_size_MHz": 10.4, "highest_NQR_line_MHz": 3.08}}}, "ground_state": {"method": "r²SCAN", "program": "dft", "energy_above_hull_meV_per_atom": 16, "magnetic_order": "none"}, "notes_on_the_results": {"notes": ["By Löwdin's projections, Bi's p orbital along the axis of Vzz holds 0.46 electrons, and the two across it 0.45 each on average. These counts move charge from anions to cations, so they compare only between sites with like neighbours, and to about 0.03 electron. In our tests an imbalance of under 0.2 electron followed the gradient poorly.", "The remaining notes are on the crystal's structure and ground state.", "The crystal lies 16 meV per atom above another structure of this formula, one built by analogy with a form of RbLaSe₂O₈, in space group P2_1/c.", "Without spin–orbit coupling, a wide gap in r²SCAN of an oxide of Bi is typically within about 10% of the measured edge of absorption."]}, "run_times": {"this_property": ["r²SCAN single point with electric field gradients (12 atoms, 196 k-points, 800 eV cutoff): 32 s on 4 vCPUs (Intel Xeon).", "r²SCAN single point (12 atoms, 196 k-points): 30 s on 4 vCPUs (Intel Xeon).", "Together these used 4.1 vCPU-minutes."]}}